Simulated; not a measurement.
{"material": "amorphous SiO₂/largely crystalline HfO₂ with an oxide layer of 50% Ba and 50% Ta", "family": "dipole layers between amorphous silica and largely crystalline hafnia", "design": {"dopant": "Ta", "codopant": "Ba", "share": 50}, "added_cations_1e14_per_cm2": {"Ba": 3.63, "Ta": 3.63}, "method": "Learned potentials made this structure. NEP89 quenched the two films, and PET-MAD relaxed them, and then, with every mass set to 25 u, melted the middle of the stack at 5000 K, held it at 3200 K for 4.5 ps, cooled it to 1400 K in 9 ps and then to 100 K, and relaxed it. r²SCAN at 500 eV (PAW, Γ point, dipole correction) then relaxed it for up to 12 steps, towards 0.12 eV/Å. Atoms tagged 0 stayed where the potentials put them, and those tagged 2 moved as one body. The undoped stacks' and crystalline oxides' values were calculated beforehand in the DFT code, with the same PAW files. A threshold shift is the vacuum step of a blank, which is the same stack with a layer of HfO₂, less this stack's.", "check_against_measurements": "This method missed its check: for six elements, differences between mean shifts were 0.32 V off, where 0.25 was allowed and predicting no change gives 0.44. That supports a large change's direction, and not its size. The other quantities are unchecked. No measured shift was compared for Ba.", "limits": "There is no silicon channel, gate metal or fixed charge, and the layer was put at the interface by hand. The potentials have no explicit long-range electrostatics. PET-MAD's energies favour large dipoles more than r²SCAN's do, so it probably exaggerates differences between layers. The slab's free faces can set its gap. The melt's height is fixed by an assumed volume for each oxide, which the added thickness mostly repeats.", "note": "This is one small glass. Its step scatters from glass to glass by 0.6 to 1.2 V, depending on the layer, so only the mean of many is a prediction. A state's shares are as the DFT code divides it among the atoms, and another division would give other shares.", "zero_of_the_shifts": "The blank only adds HfO₂ to HfO₂, which should shift nothing, yet its vacuum step lies 0.26 ± 0.05 V from that of the stack with no layer, for an unknown cause. So the zero of these shifts is unsure by about that much, and those from the blank were mostly more negative than the measured ones.", "threshold_shift_of_all_cells_V": {"mean": -0.731, "standard_error": 0.082, "cells": 128, "mean_from_the_stack_with_no_layer": -0.466}, "r2SCAN": {"vacuum_step_hafnia_less_silica_eV": -0.838, "slab_gap_eV": 3.852, "highest_filled_state_shares": {"Si": 0.01, "O": 0.94, "Hf": 0.02, "Ba": 0.02, "Ta": 0.01}, "lowest_empty_state_shares": {"Si": 0.01, "O": 0.36, "Hf": 0.06, "Ba": 0.02, "Ta": 0.55}, "threshold_shift_V": -0.702, "largest_force_left_eV_per_angstrom": 0.082, "dopants": {"Ba": {"effective_coordination_number": 6.73, "oxygen_bond_angstrom": 2.737, "share_of_its_oxygens_on_Si": 0.4, "share_of_its_oxygens_on_Hf": 0.45}, "Ta": {"effective_coordination_number": 4.77, "oxygen_bond_angstrom": 1.928, "share_of_its_oxygens_on_Si": 0.32, "share_of_its_oxygens_on_Hf": 0.47}}, "Si_O_Si_bridges": 44, "oxygens_on_one_Si": 8, "O_O_bonds": 0}, "structure_from_the_learned_potentials": {"cell_angstrom": [10.5, 10.5, 30.0], "elements": "Si O Si O O O O Si Si Si O Si Si O O O O O Si O O O Si Si O O Si O O Si Si O Si O O O O O Si O O Si O O O O O Si Si O O O O Si Si O O O O O O Si Si O O O O Si O Si O O O Hf Hf O Hf Hf O Hf Hf O O O O O O O O O Hf Hf Hf O O O O O O O Hf Hf Hf Hf O O O O Hf O O O Hf O O Hf O O O O O Hf O O O O O Hf O O O O Hf O Hf Hf Hf Hf O O O O O Hf O O O O O O Ba Ba Ta O O Ba Ta O O O O O Ta O Ta Ba", "tags": "1111100100001101100111010101011000010011100001010010110000011100101110112221112112112111112221111212111212121111121222121121221211121111121112211111111111111111111111", "positions_angstrom": [[6.437, 6.888, 9.84], [9.644, 0.78, 13.227], [2.243, 6.12, 11.824], [5.878, 1.968, 12.836], [7.094, 0.361, 9.826], [4.228, 0.771, 6.218], [3.615, 0.023, 8.573], [0.188, 5.194, 9.852], [8.544, 1.323, 6.334], [1.654, 8.799, 6.838], [7.317, 7.693, 6.315], [6.32, 3.353, 6.37], [7.859, 4.562, 10.987], [7.177, 3.275, 10.296], [10.498, 6.438, 8.759], [6.842, 5.844, 11.0], [9.197, 4.698, 10.1], [3.289, 8.769, 6.669], [4.272, 9.977, 7.188], [6.824, 8.336, 10.362], [3.457, 1.521, 12.242], [5.12, 6.707, 18.378], [1.027, 1.058, 6.049], [5.86, 3.024, 9.404], [3.034, 5.487, 8.235], [4.94, 1.991, 10.211], [7.544, 6.204, 6.958], [10.2, 8.858, 12.23], [8.376, 9.32, 8.198], [4.978, 1.341, 11.705], [7.951, 4.596, 14.089], [3.107, 3.1, 7.344], [0.102, 6.146, 7.18], [7.594, 2.522, 5.785], [7.888, 10.376, 5.918], [8.633, 6.032, 14.624], [9.104, 5.886, 6.651], [1.35, 9.315, 8.38], [1.952, 1.008, 11.969], [9.549, 0.135, 10.397], [0.793, 5.628, 11.295], [2.081, 4.222, 7.879], [1.308, 1.248, 7.655], [0.946, 4.78, 6.872], [2.177, 1.953, 5.271], [1.118, 2.156, 12.759], [8.712, 1.345, 7.978], [6.674, 9.794, 10.973], [7.343, 9.203, 6.918], [6.665, 4.953, 6.378], [8.897, 3.388, 14.643], [1.139, 9.95, 5.791], [5.234, 10.216, 11.53], [4.051, 5.602, 9.461], [8.544, 0.18, 9.102], [5.803, 9.532, 7.31], [6.145, 2.661, 7.848], [0.892, 7.412, 6.53], [7.179, 6.339, 8.537], [8.275, 4.424, 12.506], [1.182, 4.014, 9.25], [9.36, 10.244, 12.016], [2.012, 0.276, 8.766], [4.918, 3.121, 5.533], [3.359, 5.456, 10.902], [10.025, 1.533, 5.689], [1.78, 0.734, 10.339], [1.208, 8.603, 12.777], [5.099, 4.426, 9.306], [3.613, 2.255, 6.044], [4.858, 6.994, 9.483], [7.766, 9.884, 12.186], [1.93, 9.452, 22.88], [8.936, 7.78, 24.01], [0.197, 5.344, 22.402], [1.942, 6.668, 18.528], [8.934, 2.462, 21.782], [9.0, 2.353, 17.753], [8.946, 4.354, 22.907], [3.604, 5.276, 18.414], [5.354, 7.575, 20.168], [7.187, 6.535, 24.138], [7.161, 3.402, 17.309], [7.206, 0.867, 21.577], [5.434, 1.388, 23.584], [0.172, 8.631, 20.728], [7.063, 8.668, 20.449], [3.672, 6.035, 20.439], [1.169, 7.758, 14.203], [5.425, 1.551, 19.782], [3.677, 0.053, 23.417], [7.178, 0.052, 23.429], [5.434, 7.789, 24.004], [3.718, 8.679, 20.612], [3.704, 3.416, 21.407], [2.0, 1.598, 19.854], [5.299, 9.601, 18.751], [3.689, 8.975, 24.72], [1.592, 1.864, 15.605], [8.937, 1.384, 23.6], [0.171, 0.076, 19.767], [1.915, 2.419, 17.809], [3.576, 0.099, 19.73], [3.697, 5.347, 22.4], [9.214, 6.871, 18.377], [1.936, 1.388, 23.582], [7.186, 6.097, 20.363], [1.925, 6.881, 22.203], [7.118, 5.138, 18.51], [3.716, 0.886, 21.611], [8.897, 1.629, 19.755], [5.373, 4.2, 18.979], [1.946, 2.483, 21.795], [5.447, 4.361, 22.897], [7.181, 0.966, 17.81], [0.176, 0.05, 23.427], [5.427, 6.88, 22.198], [3.686, 6.533, 24.141], [0.889, 4.212, 14.609], [0.182, 8.97, 24.729], [3.56, 0.927, 17.876], [7.222, 0.114, 19.621], [7.176, 8.973, 24.729], [6.232, 9.155, 15.863], [1.946, 4.358, 22.899], [0.187, 6.529, 24.147], [7.192, 3.437, 21.357], [7.202, 5.345, 22.4], [0.186, 3.423, 21.382], [8.932, 4.265, 18.858], [2.976, 5.746, 16.114], [5.436, 9.453, 22.868], [5.458, 2.414, 17.874], [0.167, 6.041, 20.438], [0.258, 5.255, 18.503], [8.926, 7.708, 20.229], [5.446, 2.457, 21.784], [1.933, 7.784, 24.009], [1.837, 10.104, 12.849], [9.097, 8.651, 15.893], [0.152, 0.907, 21.613], [8.94, 6.877, 22.202], [8.93, 9.448, 22.883], [1.923, 7.66, 20.256], [1.871, 9.537, 19.158], [9.542, 1.402, 15.867], [0.294, 1.052, 18.016], [0.208, 3.516, 17.321], [3.722, 3.454, 17.236], [2.664, 5.711, 13.339], [4.061, 3.116, 14.378], [5.288, 6.89, 15.168], [0.073, 2.327, 14.501], [8.97, 9.586, 19.2], [0.245, 6.211, 16.463], [1.012, 9.719, 16.251], [4.931, 10.018, 16.808], [2.165, 7.74, 11.793], [1.957, 4.142, 18.988], [5.2, 1.287, 16.03], [3.543, 9.048, 16.177], [6.392, 4.624, 14.448], [1.543, 5.887, 14.98], [7.202, 6.317, 16.88], [8.911, 6.934, 16.299], [7.38, 0.676, 14.63]]}, "structure_after_r2SCAN": {"cell_angstrom": [10.5, 10.5, 30.0], "elements": "Si O Si O O O O Si Si Si O Si Si O O O O O Si O O O Si Si O O Si O O Si Si O Si O O O O O Si O O Si O O O O O Si Si O O O O Si Si O O O O O O Si Si O O O O Si O Si O O O Hf Hf O Hf Hf O Hf Hf O O O O O O O O O Hf Hf Hf O O O O O O O Hf Hf Hf Hf O O O O Hf O O O Hf O O Hf O O O O O Hf O O O O O Hf O O O O Hf O Hf Hf Hf Hf O O O O O Hf O O O O O O Ba Ba Ta O O Ba Ta O O O O O Ta O Ta Ba", "tags": "1111100100001101100111010101011000010011100001010010110000011100101110112221112112112111112221111212111212121111121222121121221211121111121112211111111111111111111111", "positions_angstrom": [[6.446, 6.843, 9.854], [9.552, 0.763, 13.16], [2.172, 6.12, 11.772], [5.802, 1.92, 12.742], [7.063, 0.332, 9.778], [4.228, 0.771, 6.218], [3.615, 0.023, 8.573], [0.158, 5.166, 9.823], [8.544, 1.323, 6.334], [1.654, 8.799, 6.838], [7.317, 7.693, 6.315], [6.32, 3.353, 6.37], [7.867, 4.468, 10.922], [7.147, 3.191, 10.264], [10.498, 6.438, 8.759], [6.882, 5.775, 10.979], [9.173, 4.627, 9.995], [3.289, 8.769, 6.669], [4.272, 9.977, 7.188], [6.83, 8.291, 10.369], [3.378, 1.434, 12.203], [4.876, 6.577, 18.111], [1.027, 1.058, 6.049], [5.815, 2.987, 9.395], [3.034, 5.487, 8.235], [4.856, 1.953, 10.153], [7.544, 6.204, 6.958], [10.088, 8.816, 12.119], [8.376, 9.32, 8.198], [4.889, 1.278, 11.637], [7.804, 4.561, 13.937], [3.107, 3.1, 7.344], [0.102, 6.146, 7.18], [7.594, 2.522, 5.785], [7.888, 10.376, 5.918], [8.442, 6.049, 14.356], [9.104, 5.886, 6.651], [1.35, 9.315, 8.38], [1.853, 0.996, 11.928], [9.524, 0.168, 10.39], [0.72, 5.605, 11.278], [2.081, 4.222, 7.879], [1.308, 1.248, 7.655], [0.946, 4.78, 6.872], [2.177, 1.953, 5.271], [1.007, 2.159, 12.649], [8.712, 1.345, 7.978], [6.621, 9.768, 10.913], [7.343, 9.203, 6.918], [6.665, 4.953, 6.378], [8.689, 3.412, 14.682], [1.139, 9.95, 5.791], [5.161, 10.155, 11.442], [4.041, 5.585, 9.467], [8.544, 0.18, 9.102], [5.803, 9.532, 7.31], [6.145, 2.661, 7.848], [0.892, 7.412, 6.53], [7.179, 6.339, 8.537], [8.322, 4.242, 12.418], [1.183, 4.005, 9.242], [9.276, 10.219, 11.97], [2.012, 0.276, 8.766], [4.918, 3.121, 5.533], [3.305, 5.44, 10.883], [10.025, 1.533, 5.689], [1.728, 0.733, 10.304], [1.096, 8.577, 12.655], [5.08, 4.404, 9.326], [3.613, 2.255, 6.044], [4.863, 6.963, 9.522], [7.687, 9.871, 12.141], [1.603, 9.334, 22.599], [8.609, 7.663, 23.73], [-0.13, 5.226, 22.121], [1.632, 6.583, 18.283], [8.607, 2.354, 21.514], [8.702, 2.313, 17.509], [8.618, 4.237, 22.627], [3.31, 5.175, 18.153], [5.043, 7.454, 19.908], [6.86, 6.418, 23.857], [6.827, 3.343, 17.023], [6.879, 0.748, 21.296], [5.107, 1.271, 23.304], [-0.16, 8.537, 20.473], [6.728, 8.576, 20.177], [3.37, 5.941, 20.164], [0.995, 7.711, 14.051], [5.101, 1.443, 19.507], [3.35, -0.064, 23.136], [6.851, -0.065, 23.148], [5.106, 7.672, 23.723], [3.41, 8.581, 20.326], [3.378, 3.307, 21.132], [1.702, 1.496, 19.6], [4.983, 9.512, 18.45], [3.361, 8.858, 24.44], [1.366, 1.829, 15.436], [8.61, 1.267, 23.32], [-0.162, -0.021, 19.508], [1.625, 2.328, 17.585], [3.259, -0.013, 19.453], [3.37, 5.23, 22.12], [8.897, 6.797, 18.115], [1.608, 1.271, 23.302], [6.871, 5.996, 20.083], [1.598, 6.764, 21.923], [6.781, 5.083, 18.199], [3.4, 0.769, 21.334], [8.574, 1.545, 19.496], [5.076, 4.096, 18.727], [1.619, 2.373, 21.528], [5.12, 4.244, 22.616], [6.909, 0.905, 17.539], [-0.152, -0.067, 23.147], [5.1, 6.763, 21.917], [3.359, 6.416, 23.86], [0.696, 4.212, 14.402], [-0.145, 8.853, 24.448], [3.195, 0.782, 17.584], [6.899, 0.015, 19.34], [6.849, 8.856, 24.448], [5.921, 9.071, 15.616], [1.619, 4.241, 22.618], [-0.14, 6.412, 23.866], [6.863, 3.324, 21.088], [6.874, 5.228, 22.119], [-0.142, 3.32, 21.096], [8.609, 4.199, 18.559], [2.761, 5.68, 15.99], [5.108, 9.336, 22.588], [5.176, 2.328, 17.623], [-0.161, 5.945, 20.17], [-0.044, 5.174, 18.248], [8.596, 7.615, 19.968], [5.115, 2.344, 21.514], [1.605, 7.666, 23.728], [1.697, 10.081, 12.784], [8.8, 8.651, 15.673], [-0.17, 0.809, 21.345], [8.612, 6.76, 21.922], [8.603, 9.33, 22.602], [1.599, 7.575, 19.995], [1.537, 9.441, 18.899], [9.328, 1.331, 15.67], [-0.017, 0.993, 17.793], [-0.069, 3.448, 17.068], [3.435, 3.339, 16.997], [2.594, 5.733, 13.284], [3.902, 3.132, 14.21], [5.01, 6.853, 14.833], [-0.138, 2.319, 14.37], [8.643, 9.493, 18.939], [-0.025, 6.182, 16.243], [0.731, 9.692, 16.036], [4.582, 9.927, 16.525], [2.084, 7.743, 11.672], [1.662, 4.064, 18.734], [4.898, 1.194, 15.776], [3.232, 8.936, 15.84], [6.22, 4.617, 14.142], [1.336, 5.864, 14.847], [6.924, 6.254, 16.555], [8.636, 6.922, 16.053], [7.188, 0.586, 14.549]]}, "run_times": ["melt and quench of 2 cells with the learned potential PET-MAD, 64 runs (166 atoms): 1,967 to 9,373 s each on 4 vCPUs (AMD EPYC, Intel Xeon).", "r²SCAN relaxation, 128 runs (166 atoms): 128 to 1,095 s each on 16 vCPUs (AMD EPYC, Intel Xeon).", "HSE06 single point, 4 runs (166 atoms): 546 to 1,048 s each on 16 vCPUs (AMD EPYC, Intel Xeon)."]}